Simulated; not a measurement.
{"material": "amorphous Zr₅₄Ni₂₁Cu₁₇Si₈", "nominal_atomic_percent": {"Cu": 17.0, "Ni": 21.0, "Si": 8.0, "Zr": 54.0}, "how_its_cells_were_made": "The learned potential PET-MAD-S 1.6 cooled 6 melts of about 100 atoms (starting temperature 2100 to 2600 K) at 23 to 28 K/ps, with its pressure corrected to DFT's, to 45% of their starting temperature, and then to 300 K in a few ps. VASP, in r²SCAN at one k-point, without spin, then relaxed each glass's atoms and volume at 0 K. So fast a quench leaves more disorder than a real glass has, and the composition may really crystallise or unmix.", "cell": "Number 3 of 6. One cell's values scatter about the glass's.", "atoms_in_the_cell": {"Cu": 16, "Ni": 20, "Si": 8, "Zr": 52}, "structure": {"method": "A learned potential's quench, relaxed in r²SCAN by VASP.", "cubic_cell_side_angstrom": 11.938, "positions_angstrom": {"Cu": [[0.22, 7.36, 10.71], [8.36, 2.89, 11.45], [5.1, 5.49, 4.36], [7.42, 0.36, 0.0], [5.08, 6.57, 8.06], [3.49, 5.97, 6.18], [2.62, 6.83, 10.68], [6.55, 5.21, 2.54], [9.37, 3.35, 9.25], [4.31, 3.33, 10.96], [6.81, 1.82, 10.07], [6.13, 9.56, 5.21], [3.03, 11.46, 0.5], [11.6, 6.33, 7.02], [11.16, 5.21, 11.86], [1.38, 4.79, 6.78]], "Ni": [[5.02, 0.96, 11.48], [10.41, 10.85, 5.06], [5.83, 9.02, 7.62], [8.64, 5.26, 11.07], [11.04, 1.55, 1.95], [0.14, 4.37, 4.64], [3.95, 1.09, 5.77], [3.16, 6.71, 3.25], [8.6, 8.67, 4.81], [9.25, 7.48, 7.2], [0.97, 5.71, 9.2], [1.4, 9.2, 3.91], [7.81, 9.37, 11.16], [1.72, 0.28, 8.43], [8.42, 6.95, 2.76], [10.06, 3.43, 3.71], [10.99, 6.0, 2.61], [1.06, 1.42, 0.52], [4.72, 5.73, 10.77], [4.24, 7.6, 0.5]], "Si": [[7.97, 8.88, 1.58], [11.84, 9.3, 0.36], [5.83, 0.66, 1.78], [10.13, 11.65, 3.01], [0.88, 10.12, 8.22], [8.27, 5.13, 7.25], [4.18, 11.15, 10.32], [2.51, 1.33, 3.99]], "Zr": [[2.52, 1.5, 10.4], [0.97, 6.78, 4.56], [6.59, 4.53, 9.52], [4.71, 1.61, 8.52], [2.78, 4.11, 4.31], [6.64, 10.92, 9.34], [1.63, 4.34, 11.33], [5.8, 7.93, 3.01], [10.3, 5.89, 9.25], [6.09, 0.05, 6.21], [10.6, 8.81, 2.99], [3.71, 10.6, 7.71], [3.9, 5.14, 1.4], [10.48, 9.3, 9.51], [9.76, 7.48, 0.12], [11.76, 1.52, 4.47], [3.67, 8.5, 5.28], [7.72, 7.66, 9.22], [4.8, 8.4, 9.96], [9.8, 6.25, 4.9], [0.84, 11.38, 2.21], [1.09, 6.88, 1.33], [5.38, 3.91, 6.6], [2.08, 7.68, 7.91], [0.29, 3.13, 8.93], [6.68, 6.7, 0.19], [7.53, 10.89, 3.37], [9.06, 4.69, 1.64], [2.88, 9.06, 1.87], [8.92, 1.02, 5.28], [10.53, 3.55, 6.49], [7.77, 4.08, 4.69], [4.25, 11.13, 3.55], [6.75, 7.12, 6.04], [10.87, 2.5, 11.56], [0.55, 3.79, 2.16], [5.61, 10.14, 0.58], [1.99, 2.16, 6.73], [11.28, 8.88, 6.27], [8.51, 1.75, 2.21], [6.18, 3.19, 0.78], [3.32, 2.0, 1.5], [0.04, 11.7, 10.62], [3.3, 4.61, 8.68], [7.73, 2.24, 7.49], [9.17, 0.43, 9.72], [11.18, 0.36, 7.42], [5.43, 2.27, 3.88], [9.64, 10.82, 0.53], [8.46, 10.08, 6.91], [1.61, 11.07, 5.53], [2.05, 9.5, 10.62]]}}, "density": {"method": "The volume that VASP's r²SCAN gave after the learned potential's quench.", "known_error": "Against 31 measured amorphous metals it was 3% high on average, and its root-mean-square error in a change was 9%.", "g_per_cm3": 6.99}, "resistivity": {"method": "Calculated by the Kubo–Greenwood formula, in r²SCAN without spin, by our plane-wave PAW DFT code, at 500 eV on a shifted 3×3×3 mesh. The formula's delta function is broadened to a half-width of 0.1 eV at 1/e of its height. The conductivity is averaged over the axes. The structure is VASP's relaxed one, with no thermal motion, so the temperature enters only by the Fermi function. Spin–orbit coupling, localisation beyond the cell, and a real sample's impurities, voids and surfaces are left out.", "known_error": "It narrowly missed our bar on 93 measured amorphous metals with under 40% of Mn, Fe and Co. It was about 10% low on average, and the root-mean-square error of the logarithm was 26% (32% among films), against 53% for one constant. By a split made afterwards, the 71 that are based on transition metals give 21% against 28%, with 83% of clearly different pairs in the right order, where our bar is 85%. All ten that measure over 300 µΩ cm came out at 0.4 to 0.7 of that. Only one of the 93 held nitrogen, and none was a boride or phosphide of an early transition metal.", "at_300_k_microohm_cm": 194.0, "at_other_broadenings_microohm_cm": {"0.05 eV": 195.0, "0.2 eV": 193.0, "0.4 eV": 175.0}, "notes_on_the_results": {"cautions": ["Among the checked alloys that were calculated at 100 to 200 µΩ cm, one constant did as well as this method (22%), so a small difference from another such alloy may not be real."]}}, "density_of_states": {"method": "Our sums over the same levels, in r²SCAN without spin, by our plane-wave PAW DFT code, each broadened by exp(−x²/s²) with s = 0.15 eV, and counting both spins.", "known_error": "It wasn't checked against measurements. A measured Sommerfeld coefficient is larger than the bare one, by the electrons' coupling to vibrations and spins.", "at_the_fermi_level_per_ev_and_atom": 0.8}, "run_times": ["r²SCAN ground state and Kubo–Greenwood sums in our DFT code (96 atoms): 331 s on 16 vCPUs (AMD EPYC)."]}